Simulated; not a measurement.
{"formula": "CaScMo2O8", "space_group": "I-4", "property": "a calculation that gave no result", "of": {"calculation": "magnetocrystalline anisotropy", "settings": {"functional": "r2SCAN", "self-consistent": false}}, "method": {"name": "magnetocrystalline anisotropy, for the crystal as relaxed in r²SCAN+U (U = 2.7 eV on Mo)", "program": "dft"}, "notes": ["The remaining notes are on the crystal's structure and ground state.", "The gap in r²SCAN+U may be too narrow, but a U on Mo or W can also open a gap in a crystal that is really a metal.", "r²SCAN+U can choose the wrong magnetic order, or give one to a crystal that really has none.", "A U can give moments to a compound with one d electron that really has none, as it does the metal SrVO₃, and VO₂, whose ions really pair."], "structure": {"cell": {"a": 5.067, "c": 11.047}, "sites": [["Ca", "2a", 0, 0, 0], ["Sc", "2c", 0, 0.5, 0.25], ["Mo", "2b", 0, 0, 0.5], ["Mo", "2d", 0, 0.5, 0.75], ["O", "8g", 0.1648, 0.2445, 0.4123], ["O", "8g", 0.1895, 0.761, 0.8288]], "relaxed_in": "r²SCAN+U (U = 2.7 eV on Mo)", "starting_structure": "a calculated one from the Alexandria database"}, "ground_state": {"method": "r²SCAN+U", "program": "dft", "energy_above_hull_meV_per_atom": 64, "magnetic_order": "antiferromagnetic"}, "notes_on_the_results": {"notes": ["The anisotropy is not settled, since second variation couldn't be solved, and self-consistent runs alone aren't made for an order of so low a symmetry. The finest k-mesh has 64 points, with a smearing of 0.05 eV."]}, "run_times": {"this_calculation": ["r²SCAN single point with force-theorem magnetic anisotropy, stopped by an error (24 atoms, 40 k-points, spin-polarised): 61 s on 16 vCPUs (AMD EPYC).", "r²SCAN single point, 2 runs (24 atoms, spin-polarised): 23 s (40 k-points) and 31 s (64 k-points) on 16 vCPUs (AMD EPYC).", "pymatgen, Ewald sums of magnetic dipoles: 1 s on 4 vCPUs (AMD EPYC).", "Together these used 31 vCPU-minutes."]}}